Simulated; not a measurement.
{"formula": "Na2Mn(NH2)4", "space_group": "P2_1/c", "property": "surface energy and band edges", "of": {"face": "(1 0 0)", "termination": "2 H, with half a plane of H at 0.26 Å, half a plane of N at 0.73 Å, N at 0.97 Å, half a plane of H at 1.21 Å and NaMn at 2.10 Å beneath it as cut"}, "method": {"name": "r²SCAN on a slab, with HSE06 for the band edges that are marked so", "program": "dft", "known_error": "Magnets with a gap are untested, and on ten faces of other crystals ionisation energies were on average 0.8 eV too low in r²SCAN and 0.4 eV off in HSE06, and up to 1.7 and 1.1 too low."}, "notes": ["The slab was started in the crystal's magnetic order, and no other was tried at the face.", "The band edges are the crystal's own, and leave out the face's states in the gap.", "The moments are sizes, for each element's outermost atoms, however deep those lie. Each is within a sphere whose radius is about 0.4 of its atom's shortest bond, so a change in that bond at the face changes the value by that alone.", "The cut isn't flat, but goes round some atoms.", "The cut breaks 7.9 Na–N (2.58 to 2.73 Å) bonds per nm², for the two new faces together.", "The slab's atoms weren't shaken in DFT, so any distortion that orders the orbitals at the face may have been missed. In our tests with a U on six faces whose ions have a choice of orbitals, shaking lowered two surface energies, by 12 and 23%.", "The slab is bare and stoichiometric. A learned potential (PET-OMat) chose its cut and starting positions, from which r²SCAN relaxed it, with its middle held. A reconstruction may have been missed.", "The remaining notes are on the crystal's structure and ground state.", "r²SCAN can choose the wrong magnetic order, or give one to a crystal that really has none."], "caution": "Some of these results are doubtful; see the notes after them.", "structure": {"cell": {"a": 6.129, "b": 14.361, "c": 7.05, "beta": 115.91}, "sites": [["Na", "4e", 0.2183, 0.1488, 0.3626], ["Na", "4e", 0.2499, 0.5591, 0.0367], ["Mn", "4e", 0.261, 0.1165, 0.8386], ["N", "4e", 0.0065, 0.2126, 0.6437], ["N", "4e", 0.0695, 0.513, 0.2849], ["N", "4e", 0.4604, 0.16, 0.1532], ["N", "4e", 0.5048, 0.0861, 0.7021], ["H", "4e", -0.0025, 0.7483, 0.9827], ["H", "4e", 0.0525, 0.4967, 0.6544], ["H", "4e", 0.1654, 0.7191, 0.871], ["H", "4e", 0.1902, 0.5578, 0.3918], ["H", "4e", 0.3653, 0.6695, 0.3251], ["H", "4e", 0.3606, 0.6347, 0.7368], ["H", "4e", 0.417, 0.225, 0.1847], ["H", "4e", 0.4098, 0.5271, 0.7199]], "relaxed_in": "r²SCAN", "starting_structure": "a calculated one from the Materials Project", "slab": {"atoms": 180, "thickness_A": 16.5, "surface_cell": {"a": 7.05, "b": 14.36, "gamma": 90.0}}}, "values": {"surface_energy_J_per_m2": 0.18, "ionisation_energy_eV": 3.78, "electron_affinity_eV": 2.04, "ionisation_energy_hse06_eV": 4.69, "electron_affinity_hse06_eV": 1.75, "gap_at_face_eV": 1.29, "filled_surface_states_above_valence_top_eV": 0.44, "tensile_surface_stress_averaged_over_directions_N_per_m": 0.1, "outer_atoms_move_out_from_slab_middle_A": {"H": {"least": -0.42, "greatest": -0.25}}, "moment_within_spheres_of_topmost_atoms_μB": {"Mn": 3.96}, "their_moment_within_spheres_in_the_crystal_μB": {"Mn": 3.97}}, "ground_state": {"method": "r²SCAN", "program": "dft", "energy_above_hull_meV_per_atom": 8, "magnetic_order": "antiferromagnetic"}, "notes_on_the_results": {"notes": ["Relaxing moves H atoms by up to 1.4 Å, so the values are of a face that has rearranged, and may no longer end as it was cut.", "The remaining notes are on the crystal's structure and ground state.", "Without a U, the gap in r²SCAN of a compound with moments on an open d shell can be several times too narrow."]}, "run_times": {"this_property": ["The learned potential PET-OMat, first guess at the structure, which DFT may not use (60 atoms): 17 s on 4 vCPUs (AMD EPYC).", "The learned potential PET-OMat, screening and relaxations of candidate slabs, 5 runs: from 9 s (at most 96 atoms) to 26 min (at most 200 atoms, 11 faces) on 16 vCPUs, summing to 41 min.", "r²SCAN relaxation in a fixed cell, 8 runs (spin-polarised, cell with vacuum): from 53 s (60 atoms, 9 k-points, 6 steps) to 7.9 min (180 atoms, 6 k-points, 6 steps) on 16 vCPUs, summing to 29 min.", "r²SCAN single point, 15 runs (spin-polarised): from 15 s (120 atoms, 2 k-points, cell with vacuum) to 3.1 min (180 atoms, 6 k-points, cell with vacuum) on 16 vCPUs, summing to 18 min.", "r²SCAN single point with band energies, 5 runs (spin-polarised): from 16 s (60 atoms, 12 k-points, bands at 1 k-point) to 8.7 min (180 atoms, 6 k-points, bands at 14 k-points, cell with vacuum) on 16 vCPUs, summing to 19 min.", "HSE06 single point, 5 runs (spin-polarised): from 61 s (60 atoms, 4 k-points, cell with vacuum) to 3.5 min (120 atoms, 2 k-points, cell with vacuum) on 16 vCPUs, summing to 10 min.", "Together these used 31 vCPU-hours.", "These runs were for 4 cuts of its faces together."]}}